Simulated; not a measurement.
{"formula": "Li2ZnCl4", "space_group": "Fd-3m", "property": "infrared spectrum", "method": {"name": "r²SCAN, from the harmonic vibrations at Γ and the Born charges", "program": "dft", "known_error": "In our tests of r²SCAN on 200 measured infrared and Raman lines of 41 crystals, half of the frequencies were within 1.6% and nine in ten within 7%, soft ones worst, but no intensity was compared with a measurement."}, "notes": ["By symmetry, the optical modes are A1g + Eg + 3T2g, seen in Raman spectra alone; 4T1u, seen in infrared spectra alone; and 2A2u + 2Eu + T1g + 2T2u, seen in neither.", "Only a few kinds of bond are examined in naming a mode's motion, so it may also stretch others.", "The lines are at their harmonic, transverse frequencies. Stability away from Γ wasn't calculated. Intensities are areas, averaged over directions and for a mole of the formula as it's written. A relative one has the largest as 100, and is null where symmetry forbids the line. Only the main shares of the kinetic energy are given.", "The remaining notes are on the crystal's structure and ground state.", "The gap of a halide in r²SCAN is typically 25 to 35% too narrow, by our tests."], "structure": {"origin_choice": 2, "cell": {"a": 10.318}, "sites": [["Li", "16c", 0, 0, 0], ["Zn", "8b", 0.375, 0.375, 0.375], ["Cl", "32e", 0.247, 0.247, 0.247]], "relaxed_in": "r²SCAN", "starting_structure": "a measured one from the Crystallography Open Database"}, "values": {"infrared_active_lines": 4, "strongest_line_cm-1": 238, "its_intensity_km_per_mol": 1787, "total_intensity_km_per_mol": 1922, "highest_polar_longitudinal_frequency_cm-1": 368, "lines": [{"frequency_cm-1": 81, "symmetry": "T2g", "relative_intensity": null, "raman_active": true, "kinetic_energy": "Zn 56%, Cl 44%", "motion": "shifts ZnCl₄ groups"}, {"frequency_cm-1": 100, "symmetry": "T1u", "relative_intensity": 5, "raman_active": false, "kinetic_energy": "Cl 55%, Zn 37%", "motion": "bends ZnCl₄ groups"}, {"frequency_cm-1": 107, "symmetry": "T2u", "relative_intensity": null, "raman_active": false, "kinetic_energy": "Cl 75%, Li 25%", "motion": "turns ZnCl₄ groups"}, {"frequency_cm-1": 108, "symmetry": "T1g", "relative_intensity": null, "raman_active": false, "kinetic_energy": "Cl 100%", "motion": "turns ZnCl₄ groups"}, {"frequency_cm-1": 110, "symmetry": "Eg", "relative_intensity": null, "raman_active": true, "kinetic_energy": "Cl 100%", "motion": "bends ZnCl₄ groups"}, {"frequency_cm-1": 161, "symmetry": "Eu", "relative_intensity": null, "raman_active": false, "kinetic_energy": "Cl 66%, Li 34%", "motion": "bends ZnCl₄ groups"}, {"frequency_cm-1": 181, "symmetry": "T2g", "relative_intensity": null, "raman_active": true, "kinetic_energy": "Cl 87%", "motion": "bends ZnCl₄ groups"}, {"frequency_cm-1": 192, "symmetry": "T2u", "relative_intensity": null, "raman_active": false, "kinetic_energy": "Li 75%, Cl 25%"}, {"frequency_cm-1": 212, "symmetry": "Eu", "relative_intensity": null, "raman_active": false, "kinetic_energy": "Li 66%, Cl 34%"}, {"frequency_cm-1": 238, "symmetry": "T1u", "relative_intensity": 100, "raman_active": false, "kinetic_energy": "Li 78%, Cl 19%"}, {"frequency_cm-1": 257, "symmetry": "T1u", "relative_intensity": 2, "raman_active": false, "kinetic_energy": "Cl 58%, Li 23%, Zn 19%", "motion": "stretches Zn–Cl antisymmetrically"}, {"frequency_cm-1": 262, "symmetry": "T2g", "relative_intensity": null, "raman_active": true, "kinetic_energy": "Cl 69%, Zn 31%", "motion": "stretches Zn–Cl antisymmetrically"}, {"frequency_cm-1": 288, "symmetry": "A2u", "relative_intensity": null, "raman_active": false, "kinetic_energy": "Cl 99%", "motion": "stretches Zn–Cl symmetrically"}, {"frequency_cm-1": 293, "symmetry": "A1g", "relative_intensity": null, "raman_active": true, "kinetic_energy": "Cl 100%", "motion": "stretches Zn–Cl symmetrically"}, {"frequency_cm-1": 317, "symmetry": "T1u", "relative_intensity": 0, "raman_active": false, "kinetic_energy": "Li 85%"}, {"frequency_cm-1": 363, "symmetry": "A2u", "relative_intensity": null, "raman_active": false, "kinetic_energy": "Li 99%"}]}, "ground_state": {"method": "r²SCAN", "program": "dft", "energy_above_hull_meV_per_atom": 0, "magnetic_order": "none"}, "notes_on_the_results": {"notes": ["The Born charges, as means over directions and each element's atoms, are 1.23 for Li, 2.01 for Zn and −1.12 for Cl. A line's dipole needn't follow from the mean Born charges, since their principal values run from −1.67 to −0.84 for Cl. A flat surface's strongest phonon polariton, at which the permittivity is −1, lies at 340 cm⁻¹."]}, "run_times": {"this_property": ["r²SCAN DFPT Γ-point phonons, permittivity and Born charges with their ground state (14 atoms, 4×4×4 k-mesh, further k-points of its own for the field's response): 14 s on 16 vCPUs (AMD EPYC)."]}}